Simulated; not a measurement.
{"formula": "ThO2", "space_group": "Fm-3m", "property": "relaxed structure and ground state", "method": {"name": "HSEsol", "program": "dft", "in_general": "The crystal is relaxed with density functional theory in a plane-wave PAW code, using HSEsol, a hybrid of PBEsol with a quarter of exact exchange at short range, with spin. DFT starts from a learned potential's guess (PET-MAD or PET-OMat) where that lies near the starting structure, and from the starting structure too where the guess goes far. A few collinear magnetic orders are tried wherever a moment survives, and the relaxation keeps the starting symmetry unless such an order lowers it. All this is at 0 K, for perfectly ordered crystals, without zero-point energy, spin–orbit coupling, a Hubbard U or long-range dispersion forces. Here r²SCAN relaxes each crystal first and searches its magnetic orders. HSEsol then relaxes it again on a coarser k-mesh, and its energy is corrected to the usual mesh by the change that r²SCAN shows between the two. In HSE06, where we tested it, that leaves an error of about 2 meV per atom in an insulator, and up to 20 in a metal. Where both functionals give a crystal no moments and a gap of over 0.15 eV, and r²SCAN shows that the coarser mesh displaces its structure, that is corrected in the same way.", "caveats": ["HSEsol keeps HSE06's screening length, which HSE06's authors chose partly by its agreement with 13 solids' measured band gaps, and this crystal may have been among them."]}, "notes": ["Thorium has no stable isotope, so this crystal is radioactive."], "values": {"volume_Å3_per_atom": 14.21, "density_g_per_cm3": 10.29, "formation_energy_eV_per_atom": -4.124, "band_gap_eV": 6.05, "least_direct_gap_eV": 6.15, "magnetic_order": "none"}, "structure": {"cell": {"a": 5.545}, "sites": [["Th", "4a", 0, 0, 0], ["O", "8c", 0.25, 0.25, 0.25]], "relaxed_in": "HSEsol", "starting_structure": "a measured one from the Crystallography Open Database", "before_relaxation": {"space_group": "Fm-3m", "cell": {"a": 5.592}, "sites": [["Th", "4a", 0, 0, 0], ["O", "8c", 0.25, 0.25, 0.25]]}}, "measured": ["Measured at an unlisted temperature: a = 5.592 Å (Hund and Dürrwächter, Zeitschrift für anorganische und allgemeine Chemie 265, 67, 1951; COD 1541590). The relaxed volume is 2.5% smaller."], "notes_on_the_results": {"notes": ["Relaxed ThO₂: space group Fm-3m, 3 atoms in the primitive cell, 14.21 Å³ per atom, 10.29 g/cm³", "Neighbours: Th has 8 O at 2.40 Å [ThO₈ cube]. O has 4 Th at 2.40 Å. The shortest Th–Th distance is 3.92 Å.", "Formation energy: −4.124 eV per atom, from fcc Th (space group Fm-3m) and O₂ molecules.", "Magnetism: no moments.", "r²SCAN had relaxed the crystal to 14.65 Å³ per atom.", "Band gap (HSEsol): 6.05 eV, indirect, from a point near k = (0.53, 0.53, 0) to a point near k = (0.66, 0.66, 0). At their nearest, the two edges' k-points lie 0.22 Å⁻¹ apart. The least direct gap is 6.15 eV, at a point near k = (0.6, 0.6, 0). On this structure r²SCAN's gap is 4.95 eV, and its least direct gap is 5.04 eV. Here k is in the reciprocal axes of the conventional cell."]}, "run_times": {"this_calculation": ["r²SCAN single point, 4 runs (3 atoms): from 3 s (6×6×6 k-mesh, spin-polarised) to 4 s (1,024 k-points) on 4 vCPUs, summing to 13 s.", "r²SCAN relaxation (3 atoms, 6×6×6 k-mesh, 4 steps): 4 s on 4 vCPUs (Intel Xeon 6975P-C).", "HSEsol relaxation (3 atoms, 4×4×4 k-mesh, 5 steps): 11 s on 16 vCPUs (Intel Xeon).", "r²SCAN single point with band energies, 3 runs (3 atoms, 6×6×6 k-mesh): from 4 s (bands at 70 k-points) to 4 s (bands at 22 k-points) on 4 vCPUs (Intel Xeon), summing to 12 s.", "HSEsol single point with band energies (3 atoms, 5×5×5 k-mesh, bands at 3 k-points): 7 s on 16 vCPUs (Intel Xeon).", "Together these used 6.7 vCPU-minutes."]}}